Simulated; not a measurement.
{"formula": "MgGa5", "space_group": "Cm", "property": "electric field gradients and quadrupole couplings", "method": {"name": "r²SCAN", "program": "dft", "known_error": "In our tests on 74 crystals, 83 quadrupole couplings of various elements lay typically 10% from the measured ones, and within 25% four times in five, though small ones can be far off."}, "notes": ["The gradients are for atoms at rest. Vzz is the tensor's principal value of largest size. A coupling is the size of eQVzz/h, for the isotope's tabulated quadrupole moment Q (Stone, IAEA, INDC(NDS)-0833, 2021). A site's number counts its element's sites in the structure's order."], "caution": "Some of these results are doubtful; see the notes after them.", "values": {"sites": {"Mg": {"Vzz_1e21_V_per_m2": 0.34, "asymmetry": 0.57, "isotope": "25Mg", "quadrupole_coupling_size_MHz": 1.63, "highest_NQR_line_MHz": 0.463}, "Ga1": {"Vzz_1e21_V_per_m2": -1.18, "asymmetry": 0.61, "Vzz_axis": "at 50° to its shortest bond (to Ga)", "isotope": "69Ga", "quadrupole_coupling_size_MHz": 4.86, "highest_NQR_line_MHz": 2.58}, "Ga2": {"Vzz_1e21_V_per_m2": -4.26, "asymmetry": 0.26, "Vzz_axis": "at 42° to its shortest bond (to Ga)", "isotope": "69Ga", "quadrupole_coupling_size_MHz": 17.6, "highest_NQR_line_MHz": 8.92}, "Ga3": {"Vzz_1e21_V_per_m2": -1.84, "asymmetry": 0.9, "Vzz_axis": "at 34° to its shortest bond (to Ga)", "isotope": "69Ga", "quadrupole_coupling_size_MHz": 7.6, "highest_NQR_line_MHz": 4.28}, "Ga4": {"Vzz_1e21_V_per_m2": -3.46, "asymmetry": 0.55, "Vzz_axis": "at 39° to its shortest bond (to Ga)", "isotope": "69Ga", "quadrupole_coupling_size_MHz": 14.3, "highest_NQR_line_MHz": 7.49}, "Ga5": {"Vzz_1e21_V_per_m2": -4.55, "asymmetry": 0.01, "Vzz_axis": "along a (towards a neighbouring Mg)", "isotope": "69Ga", "quadrupole_coupling_size_MHz": 18.8, "highest_NQR_line_MHz": 9.4}}}, "structure": {"cell": {"a": 10.408, "b": 3.017, "c": 7.644, "beta": 114.84}, "sites": [["Mg", "2a", 0, 0, 0], ["Ga", "2a", 0.007, 0, 0.6038], ["Ga", "2a", 0.2899, 0, 0.6731], ["Ga", "2a", 0.3992, 0, 0.2632], ["Ga", "2a", 0.6891, 0, 0.3393], ["Ga", "2a", 0.712, 0, 0.9409]], "relaxed_in": "r²SCAN", "starting_structure": "a calculated one from the Alexandria database"}, "ground_state": {"method": "r²SCAN", "program": "dft", "energy_above_hull_meV_per_atom": 129, "magnetic_order": "none"}, "notes_on_the_results": {"notes": ["At Ga1, a coarser mesh of k-points changes the gradient by 8%.", "By Löwdin's projections, Ga2's p orbital along the axis of Vzz holds 0.81 electrons, and the two across it 0.61 each on average; Ga4's p orbital along the axis of Vzz holds 0.77 electrons, and the two across it 0.61 each on average; Ga5's p orbital along the axis of Vzz holds 0.89 electrons, and the two across it 0.63 each on average. These counts move charge from anions to cations, so they compare only between sites with like neighbours, and to about 0.03 electron. In our tests such counts followed large changes of a gradient, but not always those of about 10%.", "At Mg, a coarser mesh of k-points may change the gradient by up to a quarter, or by 0.04 × 10²¹ V/m² where it is small.", "Where the asymmetry is near 1, Vzz's sign and axis say little.", "The remaining notes are on the crystal's structure and ground state.", "Another structure of this formula, one from the Materials Project in space group C2/m, lies 22 meV per atom below the crystal."]}, "run_times": {"this_property": ["r²SCAN single point with electric field gradients, 2 runs (6 atoms): 10 s (1,701 k-points) and 65 s (3,888 k-points) on 16 vCPUs.", "r²SCAN single point (6 atoms, 800 k-points): 64 s on 4 vCPUs (Intel Xeon).", "Together these used 24 vCPU-minutes."]}}